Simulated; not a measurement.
{"formula": "Pt2AgAu", "space_group": "R-3m", "property": "band gap", "method": {"name": "HSE06, without phonons or spin–orbit coupling", "program": "dft", "known_error": "In our tests HSE06 closed several narrow gaps, of up to 0.3 eV, and an optical one of 0.75 eV. A zero can also be false where the real crystal has a lower symmetry."}, "caution": "The crystal's structure or ground state is in some doubt; see the notes after the results.", "structure": {"cell": {"a": 2.803, "c": 28.529}, "sites": [["Pt", "6c", 0, 0, 0.2506], ["Ag", "3a", 0, 0, 0], ["Au", "3b", 0, 0, 0.5]], "relaxed_in": "r²SCAN", "starting_structure": "a calculated one from the Alexandria database"}, "values": {"band_gap_eV": 0.0, "band_gap_with_spin_orbit_eV": null}, "ground_state": {"method": "r²SCAN", "program": "dft", "energy_above_hull_meV_per_atom": 20, "band_gap_eV": 0.0, "band_gap_with_spin_orbit_eV": 0.0, "magnetic_order": "none"}, "notes_on_the_results": {"notes": ["HSE06 with spin–orbit coupling wasn't run, since so plain a metal would have no gap with it either.", "The remaining notes are on the crystal's structure and ground state.", "Another structure of this formula, one from our own calculations in space group P2/m, lies 20 meV per atom below the crystal."]}, "run_times": {"this_property": ["HSE06 single point with band energies (4 atoms, 256 k-points, bands at 9 k-points): 18 s on 16 vCPUs (AMD EPYC)."]}}